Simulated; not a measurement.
{"formula": "CaGa2Bi", "space_group": "P4/mmm", "property": "relaxed structure and formation energy", "method": {"name": "r²SCAN", "program": "our DFT code", "known_error": "On compounds other than oxides and halides in our tests, it missed measured formation enthalpies by 0.06 eV per atom and volumes by 1.6% on average. Its competing phases and elements may have used any of our builds. Put on one zero, their energies agreed within 0.13 meV per atom in nine of ten, but about one magnetic run in fifty ended in another state."}, "notes": ["A learned potential took the relaxation's first steps, and DFT finished it. No distortion of lower symmetry was looked for, except any that an order of spins or orbitals brings, so the crystal may be unstable against one.", "The values with spin–orbit coupling rest on a further run, with no atom moved. All the others leave it out. In our tests on six compounds, our DFT code and VASP differed by 0.01 eV per atom on average in the coupling's effect on the formation energy.", "The hull is built from a list of measured and predicted phases of these elements, in the same method. Most of those were relaxed by a learned potential and then loosely by DFT, which in a few left the potential's cell as it was.", "Without spin–orbit coupling, which lowers free atoms of Tl, Pb, Bi and Po, the cohesive energy is too high.", "The states at the Fermi level are averaged over about 0.1 eV.", "The formation energy is relative to fcc Ca, α-Ga and rhombohedral Bi.", "Our list of phases has no other structure of this formula, so none was compared."], "values": {"formation_energy_eV_per_atom": -0.317, "energy_above_hull_meV_per_atom": 187, "cohesive_energy_eV_per_atom": 2.83, "band_gap_eV": 0.0, "states_at_fermi_level_per_eV_per_atom": 0.42, "unenhanced_sommerfeld_coefficient_mJ_per_K2_per_mol_of_atoms": 1.0, "density_g_per_cm3": 6.67, "volume_Å3_per_atom": 24.19, "magnetic_order": "none", "formation_energy_with_spin_orbit_eV_per_atom": -0.306, "band_gap_with_spin_orbit_eV": 0.0, "states_at_fermi_level_with_spin_orbit_per_eV_per_atom": 0.46, "dimensions_of_bonding": 3, "is_polar": false, "nearest_neighbours_Å": {"Ca–Bi": 3.23, "Ga–Ga": 3.23}, "neighbours": {"Ca": "4 Bi at 3.23 Å and 8 Ga at 3.26 Å [cuboctahedron]", "Ga": "4 Ga at 3.23 Å, 4 Ca at 3.26 Å and 4 Bi at 3.26 Å [cuboctahedron]", "Bi": "4 Ca at 3.23 Å and 8 Ga at 3.26 Å [cuboctahedron]"}, "lowest_mixture_of_other_formulas": [{"formula": "CaGa4", "space_group": "I4/mmm", "share_of_atoms": 0.469, "formation_energy_eV_per_atom": -0.422, "structure_is_from": "the Materials Project"}, {"formula": "Ca5Ga2Bi6", "space_group": "Pbam", "share_of_atoms": 0.406, "formation_energy_eV_per_atom": -0.747, "structure_is_by_analogy": true}, {"formula": "GaBi", "space_group": "F-43m", "share_of_atoms": 0.125, "formation_energy_eV_per_atom": -0.025, "structure_is_from": "the Materials Project"}], "energy_above_that_mixture_meV_per_atom": 187}, "structure": {"cell": {"a": 4.564, "c": 4.646}, "sites": [["Ca", "1a", 0, 0, 0], ["Ga", "2e", 0, 0.5, 0.5], ["Bi", "1c", 0.5, 0.5, 0]], "relaxed_in": "r²SCAN", "before_relaxation": {"source": "a calculated one from the Alexandria database", "space_group": "P4/mmm", "cell": {"a": 4.614, "c": 4.692}, "sites": [["Ca", "1a", 0, 0, 0], ["Ga", "2e", 0, 0.5, 0.5], ["Bi", "1c", 0.5, 0.5, 0]]}}, "notes_on_the_results": {"notes": ["No moments survive from a start with parallel spins."]}, "run_times": {"relaxation_and_ground_state": ["The learned potential PET-MAD, first guess at the structure, which DFT may not use (4 atoms): 12 s on 4 vCPUs (AMD EPYC).", "Our DFT code, r²SCAN single point, 3 runs (4 atoms): from 8 s (320 k-points, light settings) to 12 s (5×5×5 k-mesh, spin-polarised) on 4 vCPUs (Intel Xeon), summing to 31 s.", "Our DFT code, r²SCAN relaxation (4 atoms, 360 k-points, 5 steps): 11 s on 4 vCPUs (Intel Xeon).", "Our DFT code, r²SCAN relaxation (4 atoms, 2,178 k-points, 5 steps): 11 s on 16 vCPUs (Intel Xeon).", "Our DFT code, r²SCAN single point with band energies (4 atoms, 432 k-points, bands at 201 k-points): 17 s on 4 vCPUs (Intel Xeon).", "Our DFT code, r²SCAN single point with density of states (4 atoms, 1,458 k-points): 22 s on 4 vCPUs (Intel Xeon).", "Our DFT code, r²SCAN+SOC single point with density of states (4 atoms, 1,458 k-points): 20 s on 16 vCPUs (Intel Xeon).", "Together these used 14 vCPU-minutes."]}}